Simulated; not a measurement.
{"material": "amorphous Si₆₁Ba₂₆La₁₃ oxynitride with 13% N", "nominal_atomic_percent": {"Ba": 10.11, "La": 5.05, "N": 7.95, "O": 53.18, "Si": 23.71}, "how_its_cells_were_made": "The learned potential PET-MAD-S 1.6 cooled 6 melts of about 100 atoms (starting temperature 4000 to 4400 K) at 88 to 97 K/ps, with its pressure corrected to DFT's, to 45% of their starting temperature, and then to 300 K in a few ps. VASP, in r²SCAN+rVV10 without spin, then relaxed each glass's atoms and volume at 0 K. Springs kept the hot anions from pairing. So fast a quench leaves more disorder than a real glass has, and the composition may really crystallise or unmix.", "cell": "Number 2 of 6. One cell's values scatter about the glass's.", "atoms_in_the_cell": {"Ba": 10, "La": 4, "N": 8, "O": 52, "Si": 24}, "structure": {"method": "A learned potential's quench, last relaxed in r²SCAN+rVV10 by our DFT code.", "cubic_cell_side_angstrom": 11.435, "positions_angstrom": {"Ba": [[8.47, 9.21, 2.09], [4.95, 10.23, 6.61], [6.08, 3.0, 4.92], [5.19, 7.08, 10.91], [5.49, 6.58, 3.69], [2.66, 3.41, 10.58], [3.17, 6.25, 7.62], [6.46, 2.5, 8.95], [11.3, 8.05, 10.87], [3.59, 9.76, 1.55]], "La": [[9.76, 3.09, 0.14], [9.05, 5.67, 5.75], [8.9, 9.86, 7.38], [2.52, 0.98, 4.31]], "N": [[7.06, 8.36, 6.62], [8.74, 9.83, 5.01], [6.97, 0.55, 4.43], [6.28, 9.25, 3.9], [0.97, 0.77, 6.24], [9.65, 6.81, 1.4], [9.45, 3.31, 4.84], [0.85, 3.28, 4.96]], "O": [[6.18, 11.19, 1.96], [3.98, 1.79, 6.25], [2.4, 8.82, 10.37], [10.6, 2.56, 7.19], [8.55, 4.01, 9.8], [0.69, 10.75, 10.4], [3.2, 11.34, 10.57], [9.57, 0.27, 3.33], [11.1, 5.27, 7.07], [7.95, 0.02, 0.14], [2.22, 10.01, 5.64], [0.06, 9.69, 7.13], [8.09, 7.27, 4.28], [9.36, 9.66, 10.14], [9.94, 0.84, 10.12], [5.25, 9.74, 10.93], [11.2, 4.65, 0.74], [7.98, 4.64, 1.11], [1.12, 7.64, 5.8], [7.9, 2.99, 6.93], [5.47, 0.95, 11.16], [5.53, 4.15, 11.4], [0.89, 0.06, 2.97], [10.8, 4.99, 3.32], [7.95, 6.46, 10.66], [7.86, 0.01, 8.85], [3.24, 4.28, 5.84], [2.2, 8.28, 3.53], [9.95, 7.73, 6.67], [0.58, 7.38, 8.32], [7.15, 2.28, 1.15], [2.29, 5.61, 3.8], [6.91, 7.13, 1.44], [3.77, 7.89, 5.66], [4.37, 11.14, 3.78], [1.81, 2.92, 7.54], [3.11, 3.08, 3.48], [9.18, 0.78, 6.0], [10.67, 0.29, 1.02], [5.95, 4.17, 2.69], [5.08, 0.07, 8.73], [10.22, 5.99, 9.5], [1.33, 5.18, 9.35], [4.16, 3.67, 8.28], [2.23, 10.53, 8.21], [6.44, 5.72, 6.09], [5.44, 6.97, 8.37], [3.47, 7.0, 1.73], [0.6, 2.01, 11.02], [0.8, 6.77, 1.91], [7.97, 6.11, 8.08], [10.94, 2.39, 2.65]], "Si": [[0.09, 5.74, 8.52], [10.93, 0.72, 2.59], [7.52, 8.65, 4.96], [9.24, 2.42, 6.27], [0.03, 8.03, 6.93], [8.72, 11.13, 10.15], [0.63, 2.39, 6.53], [2.17, 10.29, 9.84], [10.84, 3.45, 3.95], [2.38, 8.44, 5.14], [11.33, 0.6, 10.97], [5.99, 10.89, 3.62], [6.47, 3.85, 1.23], [8.56, 0.03, 4.66], [8.15, 6.28, 0.88], [8.63, 5.58, 9.46], [6.67, 0.76, 0.8], [3.37, 3.05, 7.03], [2.22, 6.82, 2.69], [4.85, 11.12, 10.24], [6.61, 6.83, 7.27], [2.35, 4.09, 4.45], [10.89, 5.78, 1.85], [1.3, 10.74, 6.85]]}}, "density": {"method": "The volume that VASP's r²SCAN+rVV10 gave after the learned potential's quench.", "known_error": "It was 4% from the measured density (root mean square) in 45 oxide glasses and dense films.", "g_per_cm3": 3.94}, "thermal_conductivity": {"method": "Calculated by the harmonic theory of Allen and Feldman, in r²SCAN+rVV10 without spin, by our plane-wave PAW DFT code. That relaxed the cell's atoms again at its volume, to 0.003 eV/Å, and found its force constants by perturbation theory, at 500 eV and Γ. They were interpolated to 4×4×4 wavevectors, with the long-ranged forces of the Born charges. A mode's diffusivity sums its couplings to the others by the heat flux, and we gave that sum's delta function a Gaussian's standard deviation of 1.3 meV, which is four spacings of the lower half of the modes. The modes have Bose–Einstein statistics, and the structure is frozen at every temperature. Anharmonicity, the long free paths of sound waves, any electrons' heat and a film's interfaces are left out.", "known_error": "It usually reads low, and it failed its check on films. For about 55 bulk oxide glasses at room temperature, it gave a median 0.8 of the measured value, and 0.65 to 1.1 for eight in ten. About a quarter of those were measured as diffusivities, which we multiplied by our own heat capacities. For 19 oxide and nitride films the median was 0.8 too, but that range was 0.5 to 1.6, and it predicted the changes between one laboratory's films no better than assuming none. In–Zn and In–Ga–Zn oxides read 0.45 to 0.75, and no oxide of Hf or Zr could be checked. Other temperatures are nearly unchecked, and the cold values can be much lower still, as Si₃N₄'s was at 100 K.", "at_300_k_w_per_m_k": 0.546, "along_x_y_and_z_at_300_k_w_per_m_k": [0.553, 0.542, 0.542], "by_temperature_w_per_m_k": {"100 K": 0.305, "150 K": 0.396, "200 K": 0.461, "250 K": 0.509, "300 K": 0.546, "400 K": 0.597, "500 K": 0.63, "600 K": 0.651}}, "dielectric_response": {"method": "Perturbation theory in r²SCAN+rVV10 by our DFT code, on a shifted 2×2×2 mesh, with the ions' part from the harmonic modes at Γ. One soft mode can dominate that part in a cell.", "known_error": "These weren't themselves checked against measurements. In 356 oxide cells both constants were a median 2% above those of a method in VASP, whose static constant erred by about 25% against measured oxides. That one was 1.6 to 1.8 times too high for five of nine films with much La or Zr, and only 0.4 to 0.6 of the four highest measured constants, those of Nb₂O₅, SrTa₂O₆, LaLuO₃ and a bismuth borate.", "electronic_dielectric_constant": 2.95, "static_dielectric_constant": 9.98, "mean_born_charges_e": {"Ba": 2.66, "La": 3.8, "N": -2.25, "O": -1.89, "Si": 3.11}}, "run_times": ["r²SCAN+rVV10 relaxation, perturbation theory with a field and Allen–Feldman sums in our DFT code (98 atoms): 511 s on 16 vCPUs (AMD EPYC)."]}